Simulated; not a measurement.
{"formula": "C15H15Cl5Cu5N3S3", "space_group": "Cm", "property": "orbital make-up of the electronic states", "method": {"name": "r²SCAN+rVV10, with Löwdin's projections of the states", "program": "our DFT code", "known_error": "In our tests on 61 crystals, our DFT code and VASP agreed within 0.05 eV on a centre and 1 point on a share nine times in ten, but another choice of orbitals often changes a share by 10 to 60% of itself, and typically moves a centre by 0.1 eV, or by 0.3 for an early metal's d and 0.7 for a metal's p."}, "notes": ["Our DFT code projects the states on free atoms' orbitals, made orthogonal by Löwdin's method, and our own script averages over energy, so counts and shares are approximate.", "A shell's centre is the mean energy of the middle 80% of its filled states, over all its element's atoms, and its marks are the means around their 10% and 90% points. Its count includes its share of the bonds, so a formally empty shell has one too.", "Energies are from the valence-band top, and states are counted down to −12 eV. A shell may have gaps between its marks, so its centre is a mean and needn't be a level. Weight in a distant band can pull a mark far out, and the centre too.", "The shares of the highest filled and the lowest empty state are means over any states that are degenerate with them. Those within 0.3 eV can differ, since a flatter band nearby can outweigh that state.", "The rest of the states lies in shells that aren't named, such as most elements' outer s, or in no orbital, as between the atoms. Most metals' empty p shells aren't projected on, so their neighbours' counts and shares take in part of that weight.", "The remaining notes are on the crystal's structure and ground state.", "r²SCAN binds monovalent Cu in halides too weakly against divalent Cu and the metal, by 0.3 to 0.5 eV for each Cu atom in our tests against measurement. So it makes the real CuCl, CuBr and CuI unstable, and halides with less Cu too stable.", "r²SCAN+rVV10 puts Cu's and Ag's filled d levels too high, so such a compound's gap is typically 0.6 to 1.1 eV too narrow, and can close."], "caution": "Some of these results are doubtful; see the notes after them.", "structure": {"cell": {"a": 10.654, "b": 20.522, "c": 5.275, "beta": 107}, "sites": [["N", "2a", 0, 0, 0], ["N", "4b", 0.0169, 0.2301, 0.3301], ["H", "2a", 0.0693, 0, 0.9009], ["H", "4b", 0.0181, 0.1909, 0.4514], ["H", "4b", 0.1515, 0.1851, 0.1748], ["H", "4b", 0.1674, 0.281, 0.8933], ["H", "4b", 0.3294, 0.3949, 0.2508], ["H", "4b", 0.3806, 0.123, 0.1966], ["H", "4b", 0.3814, 0.2226, 0.4742], ["H", "4b", 0.4954, 0.3997, -0.0033], ["Cu", "2a", 0.5032, 0, 0.061], ["Cu", "4b", 0.1904, 0.4086, 0.6488], ["Cu", "4b", 0.3326, 0.0626, 0.6409], ["C", "2a", 0.8156, 0, 0.2699], ["C", "4b", 0.0257, 0.3373, 0.0257], ["C", "4b", 0.0952, 0.2291, 0.1712], ["C", "4b", 0.1017, 0.282, 0.0162], ["C", "4b", 0.3625, 0.4413, 0.1962], ["C", "4b", 0.4409, 0.2182, 0.3404], ["C", "4b", 0.4424, 0.1643, 0.1883], ["C", "4b", 0.4554, 0.4427, 0.0619], ["S", "2a", 0.694, 0, 0.4351], ["S", "4b", 0.0338, 0.4074, 0.8429], ["Cl", "2a", 0.33, 0, 0.2697], ["Cl", "4b", 0.1519, 0.1054, 0.6812], ["Cl", "4b", 0.3167, 0.3226, 0.6618]], "relaxed_in": "r²SCAN+rVV10", "starting_structure": "a measured one from the Crystallography Open Database"}, "values": {"filled_shells": {"N 2p": {"electrons_per_atom": 3.0, "centre_eV": -7.57, "lower_mark_eV": -10.9, "upper_mark_eV": -3.7}, "H 1s": {"electrons_per_atom": 0.6, "centre_eV": -7.46, "lower_mark_eV": -10.8, "upper_mark_eV": -5.2}, "Cu 3d": {"electrons_per_atom": 9.8, "centre_eV": -1.44, "lower_mark_eV": -3.4, "upper_mark_eV": -0.4}, "C 2p": {"electrons_per_atom": 2.6, "centre_eV": -6.18, "lower_mark_eV": -9.6, "upper_mark_eV": -2.8}, "S 3p": {"electrons_per_atom": 4.4, "centre_eV": -4.3, "lower_mark_eV": -7.3, "upper_mark_eV": -0.5}, "Cl 3p": {"electrons_per_atom": 5.7, "centre_eV": -3.04, "lower_mark_eV": -4.7, "upper_mark_eV": -1.1}}, "shares_within_0.3_eV_of_the_valence_band_top_percent": {"Cu 3d": 60, "S 3p": 19, "Cl 3p": 12, "C 2p": 4, "N 2p": 1, "the rest": 4}, "shares_within_0.3_eV_of_the_conduction_band_bottom_percent": {"C 2p": 64, "N 2p": 19, "S 3p": 5, "Cu 3d": 2, "Cl 3p": 1, "the rest": 9}, "shares_of_the_highest_filled_state_percent": {"Cu 3d": 58, "S 3p": 26, "Cl 3p": 6, "C 2p": 5, "N 2p": 2, "the rest": 3}, "shares_of_the_lowest_empty_state_percent": {"C 2p": 62, "N 2p": 20, "S 3p": 5, "Cu 3d": 2, "Cl 3p": 1, "the rest": 9}}, "ground_state": {"method": "r²SCAN+rVV10", "program": "our DFT code", "energy_above_hull_meV_per_atom": 190, "magnetic_order": "none"}, "notes_on_the_results": {"notes": ["What a shell has below the lowest energy that is counted, as in the 2s bands of N, O and F, is left out, so its count can be short. That limit may run through a band here, so the marks and centres of N 2p and H 1s may depend on it.", "The remaining notes are on the crystal's structure and ground state.", "Its volume ends 6% smaller than in the measured structure from which it began. The calculation leaves out thermal and zero-point expansion."]}, "run_times": {"this_property": ["Our DFT code, r²SCAN+rVV10 single point with density of states (46 atoms, 5×5×5 k-mesh, 11×11×11 k-mesh for the density of states): 21 min on 16 vCPUs (AMD EPYC)."]}}